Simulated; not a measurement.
{"formula": "CsErSnI6", "space_group": "P312", "property": "Bader charges", "method": {"name": "r²SCAN+rVV10, with Bader's analysis of the density", "program": "our DFT code", "known_error": "In our tests on ten compounds of lanthanides with 4f in the core, our DFT code's charge on the lanthanide was 0.03 to 0.08 e higher than VASP's, and no other element's differed by more."}, "notes": ["A Bader charge is not an oxidation state: in a salt it's usually smaller, and in an alloy it also counts how the atoms share the space.", "Our own script averages the atoms' charges, and gives any maximum of the density on a bond between two like atoms of a non-metal or metalloid to those atoms.", "The values leave out spin–orbit coupling.", "The remaining notes are on the crystal's structure and ground state.", "Er is calculated as trivalent, with its 4f electrons held in the core, so their moment and levels are left out. Its PAW file is pslibrary's, regenerated with an added f projector that was set by agreement with VASP.", "The gap in r²SCAN+rVV10 is usually too narrow, but the 4f levels that are left out, above all Pr's and Tb's, can really lie inside a wide gap, and make the real one narrower still.", "With spin–orbit coupling a gap in r²SCAN+rVV10 is usually too narrow, so it needn't be nearer the real one than the gap without.", "The ground state's values with spin–orbit coupling are our DFT code's without it, plus the changes that VASP finds in r²SCAN, since our DFT code can't add it with our PAW files that hold 4f electrons in the core."], "caution": "The crystal's structure or ground state is in some doubt; see the notes after the results.", "structure": {"cell": {"a": 8.024, "c": 7.928}, "sites": [["Cs", "1a", 0, 0, 0], ["Er", "1d", "1/3", "2/3", 0.5], ["Sn", "1f", "2/3", "1/3", 0.5], ["I", "6l", 0.0151, 0.3868, 0.275]], "relaxed_in": "r²SCAN+rVV10", "starting_structure": "a calculated one from the Alexandria database"}, "values": {"mean_charges_e": {"Cs": 0.84, "Er": 1.91, "Sn": 1.01, "I": -0.63}, "mean_basin_volumes_Å3": {"Cs": 41.5, "Er": 16.5, "Sn": 25.1, "I": 55.2}}, "ground_state": {"method": "r²SCAN+rVV10", "program": "our DFT code", "energy_above_hull_meV_per_atom": 46, "magnetic_order_without_4f_moments": "none"}, "notes_on_the_results": {"notes": ["The basins leave out 6% of the cell, where the density is under 0.001 electrons per bohr³.", "The remaining notes are on the crystal's structure and ground state.", "The ground state's band edges weren't searched for again with spin–orbit coupling, so its gap with that may be too wide."]}, "run_times": {"this_property": ["Our DFT code, r²SCAN+rVV10 single point with Bader charges (9 atoms, 5×5×5 k-mesh): 65 s on 4 vCPUs (Intel Xeon)."]}}